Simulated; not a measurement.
{"formula": "LiBa4Y2Cu5O14", "space_group": "Fmm2", "property": "electric field gradients and quadrupole couplings", "method": {"name": "r²SCAN", "program": "dft", "known_error": "In our tests on 74 crystals, none a known magnet or with a U, 83 quadrupole couplings lay typically 10% from the measured ones, but small ones can be far off, and in four salts with nearly degenerate d orbitals Fe's Mössbauer splittings were mostly 1.6 to 3 times too large."}, "notes": ["The gradients are for atoms at rest. Vzz is the tensor's principal value of largest size. A coupling is the size of eQVzz/h, for the isotope's tabulated quadrupole moment Q (Stone, IAEA, INDC(NDS)-0833, 2021). A site's number counts its element's sites in the structure's order.", "The gradients are those of the magnetic state, whose order, uneven filling of the orbitals or slight distortion can give a site a gradient or an asymmetry that the structure's symmetry forbids. Where it makes a site's atoms differ, the largest is given. An NQR line leaves out the hyperfine field of that order, which would split it.", "The remaining notes are on the crystal's structure and ground state.", "Without a U, r²SCAN can turn an insulating oxide or halide with moments into a metal.", "r²SCAN can give a metal moments that are too large, or that the real one lacks, and can choose the wrong order."], "caution": "Some of these results are doubtful; see the notes after them.", "values": {"sites": {"Li": {"Vzz_1e21_V_per_m2": 0.07, "asymmetry": 0.73, "isotope": "7Li", "quadrupole_coupling_size_MHz": 0.063, "highest_NQR_line_MHz": 0.034}, "Ba1": {"Vzz_1e21_V_per_m2": 9.8, "asymmetry": 0.83, "isotope": "137Ba", "quadrupole_coupling_size_MHz": 55.9, "highest_NQR_line_MHz": 31.0}, "Ba2": {"Vzz_1e21_V_per_m2": -9.53, "asymmetry": 0.98, "isotope": "137Ba", "quadrupole_coupling_size_MHz": 54.4, "highest_NQR_line_MHz": 31.2}, "Y": {"Vzz_1e21_V_per_m2": 2.45, "asymmetry": 0.8}, "Cu1": {"Vzz_1e21_V_per_m2": 7.33, "asymmetry": 0.81, "Vzz_axis": "along b (towards a neighbouring O)", "isotope": "63Cu", "quadrupole_coupling_size_MHz": 39.0, "highest_NQR_line_MHz": 21.5}, "Cu2": {"Vzz_1e21_V_per_m2": -8.01, "asymmetry": 0.01, "Vzz_axis": "along c", "isotope": "63Cu", "quadrupole_coupling_size_MHz": 42.6, "highest_NQR_line_MHz": 21.3}, "Cu3": {"Vzz_1e21_V_per_m2": -12.0, "asymmetry": 0.01, "Vzz_axis": "along c", "isotope": "63Cu", "quadrupole_coupling_size_MHz": 63.6, "highest_NQR_line_MHz": 31.8}, "Cu4": {"Vzz_1e21_V_per_m2": 7.65, "asymmetry": 0.63, "Vzz_axis": "along b (towards a neighbouring O)", "isotope": "63Cu", "quadrupole_coupling_size_MHz": 40.7, "highest_NQR_line_MHz": 21.7}, "Cu5": {"Vzz_1e21_V_per_m2": -9.04, "asymmetry": 0.0, "Vzz_axis": "along c", "isotope": "63Cu", "quadrupole_coupling_size_MHz": 48.1, "highest_NQR_line_MHz": 24.1}, "O1": {"Vzz_1e21_V_per_m2": 10.5, "asymmetry": 0.29, "isotope": "17O", "quadrupole_coupling_size_MHz": 6.52, "highest_NQR_line_MHz": 1.92}, "O2": {"Vzz_1e21_V_per_m2": 13.4, "asymmetry": 0.24, "isotope": "17O", "quadrupole_coupling_size_MHz": 8.32, "highest_NQR_line_MHz": 2.47}, "O3": {"Vzz_1e21_V_per_m2": 12.1, "asymmetry": 0.22, "isotope": "17O", "quadrupole_coupling_size_MHz": 7.48, "highest_NQR_line_MHz": 2.22}, "O4": {"Vzz_1e21_V_per_m2": 12.3, "asymmetry": 0.25, "isotope": "17O", "quadrupole_coupling_size_MHz": 7.59, "highest_NQR_line_MHz": 2.25}, "O5": {"Vzz_1e21_V_per_m2": 11.6, "asymmetry": 0.2, "isotope": "17O", "quadrupole_coupling_size_MHz": 7.19, "highest_NQR_line_MHz": 2.14}, "O6": {"Vzz_1e21_V_per_m2": 19.3, "asymmetry": 0.39, "isotope": "17O", "quadrupole_coupling_size_MHz": 11.9, "highest_NQR_line_MHz": 3.48}, "O7": {"Vzz_1e21_V_per_m2": 12.9, "asymmetry": 0.23, "isotope": "17O", "quadrupole_coupling_size_MHz": 7.96, "highest_NQR_line_MHz": 2.36}, "O8": {"Vzz_1e21_V_per_m2": 11.4, "asymmetry": 0.2, "isotope": "17O", "quadrupole_coupling_size_MHz": 7.09, "highest_NQR_line_MHz": 2.11}, "O9": {"Vzz_1e21_V_per_m2": 12.7, "asymmetry": 0.23, "isotope": "17O", "quadrupole_coupling_size_MHz": 7.88, "highest_NQR_line_MHz": 2.34}}}, "structure": {"cell": {"a": 7.616, "b": 7.723, "c": 23.316}, "sites": [["Li", "4a", 0, 0, 0], ["Ba", "8b", 0.25, 0.25, 0.0731], ["Ba", "8b", 0.25, 0.25, 0.2568], ["Y", "8b", 0.25, 0.25, 0.4172], ["Cu", "4a", 0, 0, 0.1651], ["Cu", "4a", 0, 0, 0.3424], ["Cu", "4a", 0, 0, 0.4807], ["Cu", "4a", 0, 0, 0.6666], ["Cu", "4a", 0, 0, 0.8417], ["O", "4a", 0, 0, 0.0858], ["O", "4a", 0, 0, 0.244], ["O", "4a", 0, 0, 0.5887], ["O", "4a", 0, 0, 0.7457], ["O", "8c", 0, 0.2381, 0.476], ["O", "8c", 0, 0.2498, 0.1657], ["O", "8c", 0, 0.2496, 0.8538], ["O", "8d", 0.2413, 0, 0.4758], ["O", "8d", 0.2499, 0, 0.8536]], "relaxed_in": "r²SCAN", "starting_structure": "a calculated one from the Materials Project"}, "ground_state": {"method": "r²SCAN", "program": "dft", "energy_above_hull_meV_per_atom": 7, "magnetic_order": "ferrimagnetic"}, "notes_on_the_results": {"notes": ["By Löwdin's projections, Cu2's d orbitals hold 9.30 electrons, and dxy + dx²−y² − (dxz + dyz)/2 − dz² is −0.46, with z along the axis of Vzz; Cu3's d orbitals hold 9.16 electrons, and dxy + dx²−y² − (dxz + dyz)/2 − dz² is −0.66, with z along the axis of Vzz; Cu5's d orbitals hold 9.29 electrons, and dxy + dx²−y² − (dxz + dyz)/2 − dz² is −0.47, with z along the axis of Vzz. These counts move charge from anions to cations, so they compare only between sites with like neighbours, and to about 0.03 electron. A positive imbalance makes Vzz more positive, but uneven p orbitals, which aren't counted, often outweigh it.", "At Li, Ba1, Ba2, Y, O1, O2, O3, O4, O5, O6, O7, O8 and O9, a coarser mesh of k-points may change the gradient by up to a quarter, or by 0.04 × 10²¹ V/m² where it is small.", "Where the asymmetry is near 1, Vzz's sign and axis say little.", "The remaining notes are on the crystal's structure and ground state.", "The crystal's relaxation began in space group Cm with 26 atoms in the primitive cell, and ended within 0.03 Å of the higher symmetry of space group Fmm2.", "Its opposed Cu moments are equal, as in an antiferromagnet, and it counts as ferrimagnetic only because no symmetry relates their sites."]}, "run_times": {"this_property": ["r²SCAN single point with electric field gradients, 2 runs (26 atoms, spin-polarised): 2.4 min (384 k-points) and 4.2 min (144 k-points) on 16 vCPUs.", "r²SCAN single point (26 atoms, 324 k-points, spin-polarised): 2.1 min on 16 vCPUs (AMD EPYC).", "Together these used 2.3 vCPU-hours."]}}